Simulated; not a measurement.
{"formula": "Tm2V2O7", "space_group": "Fd-3m", "property": "phonon spectrum", "method": {"name": "harmonic phonons by finite displacements in r²SCAN+U", "program": "Our DFT code for the forces and phonopy 4.13 for the interpolation, with our own scripts for the force constants and sums", "known_error": "In our tests of r²SCAN on magnetic insulators, mostly with a U, the highest optical frequency at Γ, without any longitudinal shift, was typically 1% from the measured one and at worst 35% (17 crystals), and the entropy, which lacks the spins' part, up to 22% too low (4)."}, "notes": ["The force constants are from frozen waves at 3 distinct wavevectors, on a superlattice that is at least 14 Å across.", "The LO–TO splitting is from Born charges and ε∞ found by perturbation theory in our DFT code with PBEsol+U, on the crystal as relaxed in PBEsol+U, with a U of 2.4 eV on V, so the longitudinal modes and the highest frequency are less sure than the rest.", "The sums over the modes are given whether or not the crystal survives to each temperature, and leave out anharmonicity, thermal expansion and the spins' part.", "The sums also lack the part of the 4f electrons that are held in the core.", "An instability between the calculated wavevectors could be missed, as could a weak one to a uniform strain.", "The Debye temperature is that of a Debye spectrum with the same mean frequency, and can lie far from the usual one, which rests on the sound waves.", "The dispersion's lines are in the reciprocal axes of the conventional cell, and run from Γ up to the wave that doubles the primitive cell. A point with * is interpolated, which is least sure for the lowest branches, and can make a real mode imaginary. At ζ = 0 the longitudinal modes have their shift for that direction.", "Our tests of these vibrations against measurement had no crystal with a partly filled 4f shell in the core.", "The remaining notes are on the crystal's structure and ground state.", "Tm is calculated as trivalent, with its 4f electrons held in the core, so their moment and levels are left out. Its PAW file is pslibrary's, regenerated with an added f projector that was set by agreement with VASP.", "Tm's empty 4f level may really lie below the conduction band, and narrow the gap.", "r²SCAN+U can choose the wrong magnetic order, or give one to a crystal that really has none.", "A U can give moments to a compound with one d electron that really has none, as it does the metal SrVO₃, and VO₂, whose ions really pair."], "caution": "The crystal's structure or ground state is in some doubt; see the notes after the results.", "structure": {"origin_choice": 2, "cell": {"a": 9.903}, "sites": [["Tm", "16c", 0, 0, 0], ["V", "16d", 0.5, 0.5, 0.5], ["O", "8a", 0.125, 0.125, 0.125], ["O", "48f", 0.4176, 0.125, 0.125]], "relaxed_in": "r²SCAN+U (U = 1 eV on V)", "starting_structure": "a calculated one from the Materials Project"}, "values": {"has_imaginary_modes": false, "highest_frequency_cm-1": 788, "optical_frequencies_at_gamma_cm-1": [43, 43, 43, 80, 80, 81, 81, 81, 116, 116, 116, 120, 120, 120, 157, 157, 157, 226, 226, 229, 229, 229, 248, 297, 297, 297, 303, 303, 303, 319, 319, 319, 337, 337, 361, 367, 367, 367, 418, 418, 418, 436, 457, 457, 457, 460, 460, 460, 495, 495, 528, 557, 557, 557, 601, 601, 601, 615, 615, 615, 766, 766, 766], "frequencies_at_zone_boundary_cm-1": {"X": [26, 26, 65, 65, 73, 73, 87, 87, 94, 94, 102, 102, 140, 140, 160, 160, 178, 178, 180, 180, 188, 188, 238, 238, 245, 245, 252, 252, 263, 263, 297, 297, 305, 305, 337, 337, 355, 355, 393, 393, 394, 394, 432, 432, 440, 440, 440, 440, 494, 494, 495, 495, 499, 499, 521, 521, 604, 604, 606, 606, 611, 611, 728, 728, 785, 785], "L": [43, 59, 59, 67, 67, 74, 74, 86, 94, 94, 115, 124, 124, 164, 183, 183, 184, 184, 211, 221, 221, 226, 230, 230, 230, 274, 275, 275, 279, 279, 280, 294, 298, 316, 316, 338, 338, 346, 346, 370, 413, 413, 421, 423, 425, 440, 440, 475, 477, 477, 479, 479, 498, 540, 540, 582, 582, 583, 608, 613, 613, 613, 679, 773, 773, 781]}, "dispersion_cm-1": {"(ζ, 0, 0)": {"ζ = 0": [0, 0, 0, 43, 43, 43, 80, 80, 81, 81, 91, 116, 116, 116, 120, 120, 145, 157, 157, 226, 226, 229, 229, 229, 248, 254, 297, 297, 297, 303, 303, 319, 319, 319, 323, 337, 337, 361, 367, 367, 418, 418, 418, 436, 457, 457, 457, 459, 460, 460, 495, 495, 528, 542, 557, 557, 601, 601, 601, 615, 615, 615, 678, 766, 766, 766], "ζ = 1/2*": [40, 40, 50, 50, 50, 76, 83, 87, 94, 94, 122, 122, 134, 139, 153, 153, 162, 162, 169, 211, 211, 211, 225, 232, 239, 250, 250, 269, 284, 284, 298, 307, 321, 321, 330, 349, 349, 354, 358, 362, 414, 421, 421, 427, 445, 449, 450, 450, 475, 475, 483, 489, 507, 542, 542, 576, 579, 603, 603, 611, 611, 612, 697, 755, 776, 776], "ζ = 1": [26, 26, 65, 65, 73, 73, 87, 87, 94, 94, 102, 102, 140, 140, 160, 160, 178, 178, 180, 180, 188, 188, 238, 238, 245, 245, 252, 252, 263, 263, 297, 297, 305, 305, 337, 337, 355, 355, 393, 393, 394, 394, 432, 432, 440, 440, 440, 440, 494, 494, 495, 495, 499, 499, 521, 521, 604, 604, 606, 606, 611, 611, 728, 728, 785, 785]}, "(ζ, ζ, 0)": {"ζ = 0": [0, 0, 0, 43, 43, 43, 80, 80, 81, 81, 91, 116, 116, 116, 120, 120, 145, 157, 157, 226, 226, 229, 229, 229, 248, 254, 297, 297, 297, 303, 303, 319, 319, 319, 323, 337, 337, 361, 367, 367, 418, 418, 418, 436, 457, 457, 457, 459, 460, 460, 495, 495, 528, 542, 557, 557, 601, 601, 601, 615, 615, 615, 678, 766, 766, 766], "ζ = 1/2*": [45, 56, 56, 59, 64, 73, 81, 85, 98, 112, 123, 136, 148, 151, 153, 162, 163, 180, 198, 210, 210, 226, 228, 229, 235, 252, 257, 269, 278, 279, 291, 297, 304, 326, 337, 338, 344, 354, 356, 370, 390, 416, 426, 430, 433, 440, 442, 462, 476, 476, 481, 491, 497, 540, 545, 559, 587, 591, 602, 609, 610, 612, 698, 760, 774, 785], "ζ = 1": [26, 26, 65, 65, 73, 73, 87, 87, 94, 94, 102, 102, 140, 140, 160, 160, 178, 178, 180, 180, 188, 188, 238, 238, 245, 245, 252, 252, 263, 263, 297, 297, 305, 305, 337, 337, 355, 355, 393, 393, 394, 394, 432, 432, 440, 440, 440, 440, 494, 494, 495, 495, 499, 499, 521, 521, 604, 604, 606, 606, 611, 611, 728, 728, 785, 785]}, "(ζ, ζ, ζ)": {"ζ = 0": [0, 0, 0, 43, 43, 43, 80, 80, 81, 81, 91, 116, 116, 116, 120, 120, 145, 157, 157, 226, 226, 229, 229, 229, 248, 254, 297, 297, 297, 303, 303, 319, 319, 319, 323, 337, 337, 361, 367, 367, 418, 418, 418, 436, 457, 457, 457, 459, 460, 460, 495, 495, 528, 542, 557, 557, 601, 601, 601, 615, 615, 615, 678, 766, 766, 766], "ζ = 1/4*": [43, 45, 45, 53, 53, 71, 79, 79, 91, 91, 116, 129, 129, 133, 143, 143, 168, 168, 171, 219, 219, 227, 232, 234, 234, 264, 271, 271, 286, 298, 298, 307, 326, 328, 328, 345, 345, 346, 346, 360, 420, 420, 422, 426, 443, 444, 444, 468, 470, 470, 485, 485, 508, 550, 550, 567, 595, 595, 606, 610, 610, 614, 679, 770, 770, 773], "ζ = 1/2": [43, 59, 59, 67, 67, 74, 74, 86, 94, 94, 115, 124, 124, 164, 183, 183, 184, 184, 211, 221, 221, 226, 230, 230, 230, 274, 275, 275, 279, 279, 280, 294, 298, 316, 316, 338, 338, 346, 346, 370, 413, 413, 421, 423, 425, 440, 440, 475, 477, 477, 479, 479, 498, 540, 540, 582, 582, 583, 608, 613, 613, 613, 679, 773, 773, 781]}}, "density_of_states": {"bin_width_cm-1": 40, "percent_of_modes": [0, 10, 6, 7, 7, 8, 7, 6, 8, 3, 7, 7, 6, 3, 4, 6, 0, 1, 1, 4]}, "mean_frequency_cm-1": 337, "mean_frequency_by_element_cm-1": {"Tm": 113, "V": 272, "O": 419}, "debye_temperature_of_the_mean_frequency_K": 646, "widest_gap_cm-1": 62, "branch_groups": [{"branches": 62, "range_cm-1": [0, 616], "kinetic_energy_percent": {"O": 62, "Tm": 19, "V": 19}}, {"branches": 4, "range_cm-1": [678, 788], "kinetic_energy_percent": {"O": 94}}], "zero_point_energy_meV_per_atom": 62.6, "vibrational_free_energy_meV_per_atom": {"50 K": 62, "100 K": 60, "200 K": 49, "298 K": 31, "600 K": -63, "1000 K": -243}, "vibrational_entropy_J_per_K_mol_atoms": {"50 K": 2.1, "100 K": 6.2, "200 K": 14.6, "298 K": 21.6, "600 K": 36.8, "1000 K": 49.0}, "isochoric_heat_capacity_J_per_K_mol_atoms": {"50 K": 3.8, "100 K": 8.5, "200 K": 15.7, "298 K": 19.5, "600 K": 23.3, "1000 K": 24.3}, "isochoric_specific_heat_at_298_K_J_per_g_K": 0.389, "mean_on_site_force_constant_N_per_m": {"Tm": 205, "V": 291, "O": 194}, "rms_displacement_along_one_axis_at_298_K_Å": {"Tm": 0.091, "V": 0.076, "O": 0.08}, "rms_displacement_along_one_axis_at_0_K_Å": {"Tm": 0.035, "V": 0.041, "O": 0.056}}, "ground_state": {"method": "r²SCAN+U", "program": "our DFT code", "energy_above_hull_meV_per_atom": 33, "magnetic_order_without_4f_moments": "ferromagnetic"}, "notes_on_the_results": {"notes": ["The optical frequencies at Γ are without the shift of the longitudinal modes, which takes none above the highest.", "The zone's boundary is listed only where a wave doubles the cell. The softest mode there has 78% of its kinetic energy on Tm and 17% on O. Tm moves furthest.", "The forces are those of its calculated ferromagnetic order at 0 K.", "The remaining notes are on the crystal's structure and ground state.", "Learned potentials relaxed some other structures of this formula and put them higher, and DFT didn't calculate them, so one may still be lower."]}, "run_times": {"this_property": ["Our DFT code, r²SCAN+U single point (22 atoms, 6×6×6 k-mesh, spin-polarised): 56 s on 4 vCPUs (Intel Xeon).", "Our DFT code, r²SCAN+U single point, 19 runs (spin-polarised): from 80 s (22 atoms, 6×6×6 k-mesh) to 3.4 min (44 atoms, 108 k-points) on 16 vCPUs (AMD EPYC), summing to 49 min.", "Our DFT code, PBEsol+U single point, 5 runs (22 atoms, spin-polarised): from 8 s (3×3×3 k-mesh, light settings) to 26 s (4×4×4 k-mesh) on 4 vCPUs, summing to 82 s.", "Our DFT code, PBEsol+U search for the lowest filling of the orbitals, 2 runs (22 atoms, spin-polarised, light settings): 8 s (16 k-points) and 49 s (2×2×2 k-mesh) on 4 vCPUs.", "Our DFT code, PBEsol+U relaxation (22 atoms, 4×4×4 k-mesh, spin-polarised, 5 steps): 55 s on 4 vCPUs (AMD EPYC).", "Our DFT code, PBEsol+U single point with band energies (22 atoms, 6×6×6 k-mesh, bands at 30 k-points, spin-polarised): 10 s on 16 vCPUs (AMD EPYC).", "Our DFT code, PBEsol+U single point with band energies (22 atoms, 6×6×6 k-mesh, bands at 12 k-points, spin-polarised): 30 s on 4 vCPUs (AMD EPYC).", "Our DFT code, PBEsol+U DFPT permittivity and Born charges with their ground state (22 atoms, 5×5×5 k-mesh, 6×6×6 k-mesh for the field's response in a reduced basis, spin-polarised): 2.8 min on 16 vCPUs (AMD EPYC).", "phonopy, phonon spectrum and thermal properties from given force constants (22 atoms): 4 s on 4 vCPUs (AMD EPYC).", "phonopy, phonon density of states from given force constants (22 atoms): 3 s on 4 vCPUs (AMD EPYC).", "phonopy, phonon dispersion from given force constants (22 atoms): 2 s on 4 vCPUs (AMD EPYC).", "Together these used 14 vCPU-hours."]}}